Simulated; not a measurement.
{"formula": "Bi3InSe6", "space_group": "P2_1/m", "property": "relaxed structure and formation energy", "method": {"name": "r²SCAN+rVV10", "program": "dft", "known_error": "On layered crystals in our tests, it missed measured formation enthalpies by 0.08 eV per atom and volumes by 1.9% on average. Its competing phases and elements may have used any of our builds. Put on one zero, their energies agreed within 0.13 meV per atom in nine of ten, but about one magnetic run in fifty ended in another state."}, "notes": ["A learned potential took the relaxation's first steps, and DFT finished it. No distortion of lower symmetry was looked for, except any that an order of spins or orbitals brings, so the crystal may be unstable against one.", "The values with spin–orbit coupling rest on a further run, with no atom moved. All the others leave it out. In our tests on four compounds of Pb, formation energies lay 0.12 eV per atom below measured enthalpies on average without the coupling, and 0.03 below with it.", "The hull is built from a list of measured and predicted phases of these elements, in the same method. Most of those were relaxed by a learned potential and then loosely by DFT, which in a few left the potential's cell as it was.", "Without spin–orbit coupling, which lowers free atoms of Tl, Pb, Bi and Po, the cohesive energy is too high.", "A label such as Bi1 counts that element's sites, in the structure's order.", "The formation energy is relative to rhombohedral Bi, fcc In and trigonal Se.", "Its band edges weren't searched for again with spin–orbit coupling, so its gap with that may be too wide. Its two gaps alone don't show whether spin–orbit coupling has inverted the bands.", "Without spin–orbit coupling, the gap in r²SCAN+rVV10 of a compound of Pb, Bi or Po can be far wider than the real one, as it is in PbTe and Bi₂Te₃.", "With spin–orbit coupling a gap in r²SCAN+rVV10 is usually too narrow, unless the bands are inverted, so it needn't be nearer the real one than the gap without."], "caution": "Some of these results are doubtful; see the notes after them.", "values": {"formation_energy_eV_per_atom": -0.481, "energy_above_hull_meV_per_atom": 17, "cohesive_energy_eV_per_atom": 3.13, "band_gap_eV": 0.91, "gap_is_direct": false, "least_direct_gap_eV": 0.98, "density_g_per_cm3": 7.1, "volume_Å3_per_atom": 28.45, "magnetic_order": "none", "formation_energy_with_spin_orbit_eV_per_atom": -0.406, "band_gap_with_spin_orbit_eV": 0.54, "least_direct_gap_with_spin_orbit_eV": 0.63, "dimensions_of_bonding": 2, "is_polar": false, "nearest_neighbours_Å": {"In–Se": 2.7, "Bi–Se": 2.73}, "neighbours": {"Bi1": "7 Se (3 at 2.82 to 2.83 and 4 at 3.18 to 3.30 Å)", "Bi2": "6 Se (3 at 2.73 to 2.76 and 3 at 3.25 to 3.54 Å)", "Bi3": "6 Se at 2.84 to 3.07 Å [BiSe₆ octahedron, angles 83 to 94°]", "In": "6 Se at 2.70 to 2.82 Å [InSe₆ octahedron, angles 87 to 94°]", "Se1 and Se5": "3 Bi at 2.76 to 3.04 Å", "Se2": "3 Bi (1 at 2.82 and 2 at 3.18 Å) and 2 In at 2.82 Å", "Se3": "5 Bi (1 at 2.73, 2 at 3.07 and 2 at 3.30 Å)", "Se4": "3 In (1 at 2.70 and 2 at 2.78 Å) and 2 Bi at 3.25 Å", "Se6": "1 In at 2.71 Å and 3 Bi (2 at 2.83 and 1 at 3.54 Å)"}, "shortest_distances_of_other_pairs_Å": {"Bi–Bi": 3.9, "In–In": 3.92, "Bi–In": 3.94}, "lowest_mixture_of_other_formulas": [{"formula": "Bi2Se3", "space_group": "R-3m", "share_of_atoms": 0.75, "formation_energy_eV_per_atom": -0.439, "structure_is_from": "the Materials Project"}, {"formula": "In2Se3", "space_group": "I4_1/amd", "share_of_atoms": 0.25, "formation_energy_eV_per_atom": -0.674, "structure_is_by_analogy": true}], "energy_above_that_mixture_meV_per_atom": 17}, "measured": ["Measured on Bi1.5In0.5Se3 (alloy, R-3m): band gap 0.6 eV (film, optical)."], "structure": {"cell": {"a": 9.526, "b": 4.068, "c": 14.692, "beta": 92.08}, "sites": [["Bi", "2e", 0.0121, 0.25, 0.1453], ["Bi", "2e", 0.4425, 0.25, 0.7183], ["Bi", "2e", 0.8512, 0.25, 0.4372], ["In", "2e", 0.6573, 0.25, 0.9527], ["Se", "2e", 0.1503, 0.25, 0.4277], ["Se", "2e", 0.1596, 0.25, 0.9821], ["Se", "2e", 0.1561, 0.25, 0.7193], ["Se", "2e", 0.5202, 0.25, 0.1099], ["Se", "2e", 0.5337, 0.25, 0.4074], ["Se", "2e", 0.7989, 0.25, 0.7959]], "relaxed_in": "r²SCAN+rVV10", "before_relaxation": {"source": "a calculated one from the Alexandria database", "space_group": "P2_1/m", "cell": {"a": 12.689, "b": 4.199, "c": 12.726, "beta": 100.12}, "sites": [["Bi", "2e", 0.0822, 0.25, 0.1237], ["Bi", "2e", 0.414, 0.25, 0.6314], ["Bi", "2e", 0.8659, 0.25, 0.4558], ["In", "2e", 0.5924, 0.25, 0.9327], ["Se", "2e", 0.0631, 0.25, 0.3816], ["Se", "2e", 0.0812, 0.25, 0.9065], ["Se", "2e", 0.2231, 0.25, 0.6988], ["Se", "2e", 0.5425, 0.25, 0.1308], ["Se", "2e", 0.635, 0.25, 0.514], ["Se", "2e", 0.7422, 0.25, 0.826]]}}, "notes_on_the_results": {"notes": ["The crystal's relaxation moved far from the starting structure.", "Through its 7 Se, Bi1 shares faces with 2 Bi, edges with 3 Bi and 3 In, and corners with 6 Bi and 2 In. Through its 6 Se, Bi2 shares a face with 1 In, edges with 4 Bi, and corners with 4 Bi (Bi–Se–Bi 121 to 134°) and 4 In. Through its 6 Se, Bi3 shares edges with 7 Bi, and corners with 2 Bi (Bi–Se–Bi 150°). Through its 6 Se, In shares a face with 1 Bi, edges with 3 Bi and 4 In, and corners with 6 Bi.", "The strongest bonds, judged by their lengths, form layers and chains, and the shortest contact between those is Bi–Se at 3.25 Å.", "Another structure of this formula, one from the Materials Project in space group R3m, lies 12 meV per atom below the crystal. That structure has a formation energy of −0.493 eV per atom and 28.1 Å³ per atom, and is listed with 10 atoms in its primitive cell. On its own mesh of k-points, that structure's gap is 1.0 eV in r²SCAN+rVV10.", "No moments survive from a start with parallel spins.", "The band gap is indirect, from a point near k = (0.4, 0, 0) to Γ. At their nearest, the two edges' k-points lie 0.26 Å⁻¹ apart. The least direct gap lies at Γ. Here k is in the reciprocal axes of the conventional cell."]}, "run_times": {"relaxation_and_ground_state": ["The learned potential PET-MAD, first guess at the structure, which DFT may not use (20 atoms): 10 s on 4 vCPUs (AMD EPYC).", "r²SCAN+rVV10 single point (20 atoms, 18 k-points, spin-polarised): 16 s on 16 vCPUs (AMD EPYC).", "r²SCAN+rVV10 single point (20 atoms, 24 k-points): 19 s on 4 vCPUs (AMD EPYC).", "r²SCAN+rVV10 relaxation, 3 runs (20 atoms): from 19 s (36 k-points, 4 steps) to 86 s (36 k-points, 21 steps) on 16 vCPUs (AMD EPYC), summing to 2.1 min.", "r²SCAN+rVV10 single point with band energies, 4 runs (20 atoms, 48 k-points): from 14 s (bands at 8 k-points) to 46 s (bands at 101 k-points) on 16 vCPUs (AMD EPYC), summing to 1.8 min.", "r²SCAN+rVV10+SOC single point with band energies (20 atoms, 24 k-points, bands at 13 k-points): 30 s on 16 vCPUs (AMD EPYC).", "Together these used 76 vCPU-minutes."]}}